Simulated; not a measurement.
{"formula": "CdZrF6", "space_group": "Fm-3m", "property": "band gap under pressure", "method": {"name": "r²SCAN, from cells of slightly less and more volume with the shape and atoms relaxed, at 0 K", "program": "dft", "known_error": "In our tests of r²SCAN on nine mostly stiff crystals without moments, the gap's dE/d ln V was on average 1.0 eV from the measured one and its dE/dP 7 meV per GPa, though a soft crystal's error per GPa can be many times that."}, "notes": ["The remaining notes are on the crystal's structure and ground state.", "The gap of a halide in r²SCAN is typically 25 to 35% too narrow, by our tests."], "caution": "Some of these results are doubtful; see the notes after them.", "structure": {"cell": {"a": 8.463}, "sites": [["Cd", "4a", 0, 0, 0], ["Zr", "4b", 0.5, 0.5, 0.5], ["F", "24e", 0.2621, 0, 0]], "relaxed_in": "r²SCAN", "starting_structure": "a calculated one from the Open Quantum Materials Database"}, "values": {"gap_slope_with_pressure_meV_per_GPa": null, "gap_slope_with_log_volume_eV": null, "least_direct_gap_slope_with_log_volume_eV": -7.25, "hydrostatic_bulk_modulus_GPa": 74.6}, "ground_state": {"method": "r²SCAN", "program": "dft", "energy_above_hull_meV_per_atom": 37, "band_gap_eV": 6.84, "magnetic_order": "none"}, "notes_on_the_results": {"notes": ["With 2% less and more volume (steps of 0.02 in ln V), and the shape and atoms relaxed, the pressure changes by +1.58 and −1.41 GPa, which is a bulk modulus of 74.6 GPa.", "The r²SCAN gap changes by +16 meV when squeezed and by −32 meV when stretched. Those make no single slope. The squeezed side alone gives a dE/d ln V of −0.81 eV and the stretched side −1.60, and neither counts as a result.", "The least direct gap changes by +141 meV when squeezed and by −149 meV when stretched, so its dE/d ln V is −7.25 eV and its dE/dP is 97.1 meV per GPa."]}, "run_times": {"this_property": ["r²SCAN relaxation in a fixed cell, 3 runs (8 atoms, 7×7×7 k-mesh): from 9 s (2 steps) to 11 s (3 steps) on 4 vCPUs (AMD EPYC), summing to 31 s.", "r²SCAN single point with band energies, 3 runs (8 atoms, 4×4×4 k-mesh, bands at 23 k-points): 6 to 9 s each on 4 vCPUs (AMD EPYC), summing to 23 s.", "Together these used 3.6 vCPU-minutes."]}}